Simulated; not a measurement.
{"formula": "Ta6MnFe5", "space_group": "Immm", "property": "Bader charges", "method": {"name": "r²SCAN, with Bader's analysis of the density", "program": "our DFT code", "known_error": "In our tests on over 100 crystals, our DFT code's and VASP's mean charges of an element differed by 0.01 e in the median, and by about 0.3 e at most, in perchlorates, where our DFT code's match a calculation with all the electrons."}, "notes": ["A Bader charge is not an oxidation state: in a salt it's usually smaller, and in an alloy it also counts how the atoms share the space.", "Our own script averages the atoms' charges, and gives any maximum of the density on a bond between two like atoms of a non-metal or metalloid to those atoms.", "Electrons between the atoms, as in an electride, count as an atom's unless the density has a maximum there.", "The values leave out spin–orbit coupling.", "The remaining notes are on the crystal's structure and ground state.", "r²SCAN puts the magnetic metals Cr, Fe and Co too low in energy beside many of their compounds, so one that has been made can seem unstable, most of all where that element is among its competing phases.", "r²SCAN can give a metal moments that are too large, or that the real one lacks, and can choose the wrong order."], "structure": {"cell": {"a": 4.328, "b": 6.099, "c": 13}, "sites": [["Ta", "4g", 0, 0.2492, 0], ["Ta", "8l", 0, 0.2505, 0.3336], ["Mn", "2b", 0, 0.5, 0.5], ["Fe", "2c", 0.5, 0.5, 0], ["Fe", "4i", 0, 0, 0.1659], ["Fe", "4j", 0.5, 0, 0.3331]], "relaxed_in": "r²SCAN", "starting_structure": "a calculated one from the Alexandria database"}, "values": {"mean_charges_e": {"Ta": 0.81, "Mn": -0.76, "Fe": -0.82}, "mean_basin_volumes_Å3": {"Ta": 14.6, "Mn": 14.0, "Fe": 14.0}}, "ground_state": {"method": "r²SCAN", "program": "our DFT code", "energy_above_hull_meV_per_atom": 48, "magnetic_order": "ferromagnetic"}, "run_times": {"this_property": ["Our DFT code, r²SCAN single point with Bader charges (12 atoms, 576 k-points, spin-polarised): 60 s on 16 vCPUs (AMD EPYC)."]}}